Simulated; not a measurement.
{"formula": "YCo2Ni", "space_group": "R-3m", "property": "altermagnetism and spin splitting", "method": {"name": "r²SCAN", "program": "dft", "known_error": "Its classing of a given order agreed with a second analysis for all 137 antiferromagnets in our tests, so it is as sure as the calculated order and structure."}, "notes": ["The remaining notes are on the crystal's structure and ground state.", "r²SCAN puts the magnetic metals Cr, Fe and Co too low in energy beside many of their compounds, so one that has been made can seem unstable, most of all where that element is among its competing phases.", "r²SCAN can give a metal moments that are too large, or that the real one lacks, and can choose the wrong order."], "structure": {"cell": {"a": 4.881, "c": 25.151}, "sites": [["Y", "3a", 0, 0, 0], ["Y", "6c", 0, 0, 0.1393], ["Co", "18h", 0.1667, 0.8333, 0.2531], ["Ni", "3b", 0, 0, 0.5], ["Ni", "6c", 0, 0, 0.3332]], "relaxed_in": "r²SCAN", "starting_structure": "a calculated one from the Open Quantum Materials Database"}, "values": {"is_altermagnet": false, "largest_spin_moment_within_a_sphere_μB": 1.66, "best_other_order_less_best_altermagnet_meV_per_magnetic_atom": -224}, "ground_state": {"method": "r²SCAN", "program": "dft", "energy_above_hull_meV_per_atom": 32, "magnetic_order": "antiferromagnetic"}, "notes_on_the_results": {"notes": ["In the calculated order, spins are parallel out to 2.44 Å, and opposed in all of the Co–Co pairs at 4.04 Å and in none at 4.23 Å. The real crystal's pattern can be another.", "It isn't an altermagnet, since an inversion takes one spin's atoms to the other's, which makes the two spins' bands the same at every k-point. Of the orders that were searched, the best altermagnet lies 224 meV per Co higher. That compares the best order of each sort on the structure and k-points of the search's rougher runs, and so leaves out what each gains by relaxing."]}}